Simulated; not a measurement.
{"formula": "CsCuNiCl6", "space_group": "C2", "property": "refractive index and optical absorption", "method": {"name": "r²SCAN+U+rVV10 by independent particles, moved to HSE06's gap, without excitons, local fields, phonons or spin–orbit coupling", "program": "dft", "known_error": "We have no test on magnets, and in our tests on 54 other crystals with direct gaps over 1.2 eV, it missed the refractive index measured below the gap by 3% on average."}, "notes": ["HSE06 can hold up moments and open a false gap in a compound that is really a metal, as many with one d electron or a mixed valence are.", "The onsets share the error of HSE06's gap. In our tests on 44 magnetic insulators of 3d metals, HSE06 missed the measured gap, mostly an edge of absorption, by 0.7 eV on average, and was usually too wide.", "Coordinates of k are in the reciprocal axes of the conventional cell.", "The remaining notes are on the crystal's structure and ground state.", "r²SCAN binds monovalent Cu in halides too weakly against divalent Cu and the metal, by 0.3 to 0.5 eV for each Cu atom in our tests against measurement. So it makes the real CuCl, CuBr and CuI unstable, and halides with less Cu too stable.", "In our tests on five chlorides and bromides, the gap in r²SCAN with a U was up to 1.5 eV too narrow.", "r²SCAN+U+rVV10 can choose the wrong magnetic order, or give one to a crystal that really has none."], "caution": "Some of these results are doubtful; see the notes after them.", "structure": {"cell": {"a": 6.529, "b": 9.957, "c": 7.847, "beta": 95.79}, "sites": [["Cs", "2a", 0, 0, 0], ["Cu", "2b", 0, 0.7128, 0.5], ["Ni", "2b", 0, 0.3649, 0.5], ["Cl", "4c", 0.1314, 0.5526, 0.6705], ["Cl", "4c", 0.1716, 0.2305, 0.7101], ["Cl", "4c", 0.1856, 0.8644, 0.6492]], "relaxed_in": "r²SCAN+U+rVV10 (U = 2.4 eV on Ni)", "starting_structure": "a calculated one from the Alexandria database"}, "values": {"refractive_index_at_long_wavelengths": 2.27, "electronic_permittivity": 5.28, "refractive_index_at_589_nm": 1.46, "refractive_index_at_589_nm_by_polarisation": {"along b": 0.87, "at 36° from a": 1.66, "at 42° from c": 1.84}, "birefringence_at_long_wavelengths": 0.936, "birefringence_at_589_nm": 0.979, "abbe_number": null, "onset_of_direct_absorption_at_1_per_μm_eV": 1.1, "onset_above_band_gap_eV": 0.14, "onset_of_direct_absorption_at_10_per_μm_eV": 1.27, "direct_absorption_at_589_nm_per_μm": 10, "efficiency_of_an_ideal_solar_cell_0.5_μm_thick_by_direct_absorption_percent": 27.2}, "ground_state": {"method": "r²SCAN+U+rVV10", "program": "dft", "energy_above_hull_meV_per_atom": 105, "magnetic_order": "ferromagnetic", "kind_of_order_is_decided_in_this_method": false}, "notes_on_the_results": {"notes": ["Every transition is moved up by 0.68 eV, which makes the least direct gap 1.09 eV, as in HSE06. The band gap in HSE06 is 0.96 eV, and without a phonon or the flip of a spin nothing is absorbed between the two.", "The transition across r²SCAN+U+rVV10's least direct gap, at a point near k = (0, 0.49, 0.5), is weak: its Kane energy 2|p|²/m is 0.04 eV, as a mean over polarisations. No transition at that point up to 3.0 eV higher has a mean Kane energy of 1 eV.", "Some polarisation reaches 1 per μm at 1.09 eV, and at 1.21 eV all of them do, a spread of 0.12 eV. The first polarisation lies at 10° from a and the last nearly perpendicular to the ab plane, 87° apart.", "Up to 8 eV, the mean ε₂, smoothed by 0.1 eV, has peaks of 8.0 at 1.8 eV, 2.9 at 2.9 eV, 2.0 at 5.0 eV and 1.3 at 5.8 eV.", "Light of 589 nm lies above the direct gap, so the index there is the real part of a complex one, which we haven't tested and which can change fast with the wavelength. The mean index rises by 0.2876 from 656 to 486 nm, for an Abbe number of 1.6, which doesn't count, since the crystal absorbs at or near those wavelengths.", "The mean indices, the absorption, its onsets and the efficiency are from n and k averaged over the three principal polarisations, whose permittivities are the eigenvalues of the complex tensor. The electronic permittivity is the mean of those eigenvalues in the static limit, and so needn't be the mean index squared. At 589 nm the three polarisations have indices of 0.87, 1.66 and 1.84, and coefficients 4πk/λ of 30, 0.38 and 1.1 per μm. The onsets that are given for single polarisations are for linear ones, which needn't be these. Where the polarisations differ much, a real film or powder can be far from their mean, depending on its grains' size and orientation. Strong transitions at lower photon energies push at least one polarisation's ε₁ near or below zero there. Local fields and those transitions' lifetimes would move and weaken that resonance, so the values at this wavelength are only rough.", "Sunlight (AM1.5G) offers 50.3 mA/cm² above the band gap of 0.96 eV, of which a film 500 nm thick on a mirror, with no reflection at its front, absorbs 43.9 by direct transitions. With only the radiative loss of a perfect absorber with that gap, a film's efficiency would be 27.2%. That is as uncertain as the absorption near the edge.", "The shift exceeds the gap that it corrects, so the strength of the absorption near the edge is uncertain. Where that absorption is strong, the index is uncertain too, even at long wavelengths. In a magnet one shift for all transitions is crude, and those within an ion's own shell, which colour many such crystals, are missing.", "The remaining notes are on the crystal's structure and ground state.", "The magnetic order is undecided, since the lowest states are too close to rank with confidence.", "The gap depends on the order: in r²SCAN+U+rVV10 and on the same k-points, another state, with opposed spins and no net moment, has a gap that is 0.06 eV wider."]}, "run_times": {"this_property": ["HSE06 single point with band energies, 2 runs (9 atoms, 30 k-points, bands at 7 k-points, spin-polarised): 27 to 75 s each on 16 vCPUs.", "PBEsol+U single point, 2 runs (9 atoms, 12 k-points, spin-polarised): 8 to 11 s each on 4 vCPUs (Intel Xeon).", "PBEsol+U search for the lowest filling of the orbitals (9 atoms, 12 k-points, spin-polarised, light settings): 14 s on 4 vCPUs (Intel Xeon).", "r²SCAN+U+rVV10 single point with independent-particle optics (9 atoms, 192 k-points, 96 bands, k·p interpolation between the k-points, spin-polarised): 1.9 min on 16 vCPUs (Intel Xeon).", "r²SCAN+U+rVV10 single point with independent-particle optics (9 atoms, 192 k-points, 1 k-point for the optics, 18 empty bands, spin-polarised): 70 s on 16 vCPUs (Intel Xeon).", "Together these used 78 vCPU-minutes."]}}